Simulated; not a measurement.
{"what": "Modifying a surface, as before an etch: NH₂ replaced by F, on AlN(0001), with NH₂ on three in four of the top Al atoms and NH₃ on the rest", "coverage": "6 exchanges in the cell, which is 6.0 per nm², or 1/2 for each (1×1) cell of the unreconstructed face", "series": "The coverage changes, through 1, 3, 6 and 9 in the cell.", "method": "Plane-wave PAW DFT in our DFT code, with a smooth cutoff centred on 570 eV, a Γ-centred 2×2 mesh, a dipole correction, and Gaussian smearing of 0.02 eV, extrapolated to zero. Slabs and gases were relaxed in r²SCAN+rVV10. RPBE, rev-vdW-DF2 and HSE06 are single points on the r²SCAN+rVV10 structures and lattice, and of those only rev-vdW-DF2 has dispersion. The cell keeps the untreated lattice, so a modified layer can be strained. Energies have no zero-point, thermal or spin–orbit terms, and none is a barrier. Each slab's energy had a search for lower electronic states, spin-polarised ones included (a lighter one in HSE06). Each gas is the lowest of a few shapes, in each functional's own lowest spin, which needn't be the measured ground state.", "starting_surface": "Al₄₈H₃₆N₆₀, over 100.1 Å². The slab was cut from the bulk crystal, with 4 bilayers, and H on three in four of the back's N atoms, which fills its bands. The lowest 2 bilayers and those H are held. The best arrangements from annealing with the learned potential PET-MAD-S were at most 0.01 eV lower in DFT. The slab is undoped, so the field of the crystal's spontaneous polarisation isn't screened by carriers. Its lowest empty level lies at its back, which narrows its gap and can take an adsorbate's electron.", "search": "Basin hopping with short anneals, on the learned potentials PET-MAD-XS and PET-MAD-S (1.6), which have no spin, tried 8,494 structures, with the added atoms on the surface, in its bonds and beneath it. The lowest structures on like materials and with other added elements were also tried here, first on a learned potential. The surface's own atoms could move, but none was added or lost beyond the exchange, which fixes only the net composition. A structure didn't count if a molecule had come off (but for a hydride that hydrogen bonds hold), if two like added atoms had bonded, if one lay among the held atoms, or if it stood over 6 Å above the starting top. DFT calculated 16 of them and relaxed 13, with PET-MAD-S choosing the optimiser's steps. The lowest in this cell needn't be the real surface's form, nor one that it can reach.", "known_errors": "This surface's values haven't been checked against measurements. On elemental metals, r²SCAN+rVV10 overbound 14 measured adatoms by a mean 12% of their bonds (0.41 eV), and RPBE erred by 5%. Against nine measured enthalpies of reactions among main-group gases, the bare electronic energies were off by a mean 2% (0.16 eV) in r²SCAN+rVV10, 8% in RPBE, 5% in rev-vdW-DF2 and 2% in HSE06. Against four of tungsten's fluorides, which also lack spin–orbit coupling, r²SCAN+rVV10 overbound by a mean 7% (0.9 eV). Removal energies haven't been checked against measurements, and aren't etch rates. They can jump by several eV between coverages, with how well the hole heals. Of about 1,600 whose remaining atoms another calculation also reached, a fifth were over 10% lower with the rest in its lowest known form. RPBE's removal energies can be far below the others'. In one test each on Si, TiN and HfO₂, relaxing the slabs in RPBE at its own volume raised them by 1, 5 and 19% (up to 0.65 eV), which closed under a fifth of that difference. A second search, twice as hard and from another seed, ended over 0.05 eV a cell above or below the first in 3 of 78 plain overlayers, and in 33 of 76 rebuilt layers. Those 33 differed by a median 3% of the mean reaction energy (0.04 eV), and four by over 10%. On the same structures and one k-point, VASP differed from our DFT code by a mean 0.7% in both 173 reaction energies (0.01 eV) and 100 removal energies (0.03 eV).", "lowest_structure_in_r²SCAN+rVV10": "The added atoms lie on the surface, and break none of its back bonds.", "reaction_energies_eV (negative is downhill)": [{"reaction": "NH₂(surface) + HF(g) → F(surface) + NH₃(g)", "mean_from_the_starting_surface": {"r²SCAN+rVV10": -1.54, "RPBE": -1.74, "rev-vdW-DF2": -1.48, "HSE06": -1.59}, "methods_on_its_sign": "they agree", "mean_from_3_to_6_in_the_cell": {"r²SCAN+rVV10": -1.44, "RPBE": -1.64, "rev-vdW-DF2": -1.39, "HSE06": -1.49}}, {"reaction": "NH₂(surface) + 1/2 F₂(g) → F(surface) + 1/2 N₂(g) + H₂(g)", "mean_from_the_starting_surface": {"r²SCAN+rVV10": -3.35, "RPBE": -3.64, "rev-vdW-DF2": -3.35, "HSE06": -3.38}, "methods_on_its_sign": "they agree"}], "taking_off_an_atom": {"about": "The energy to take one atom of the surface into the gas, alone or with ligands from within 5 Å. PET-MAD-S ranked up to 12 unlike atoms that have enough within that reach, mostly with only their own and the nearest others, and DFT relaxed what the easiest of those left behind. That had no further search, so each value is an upper bound on its reaction's energy in this cell. A lone atom was taken from a modified site. Bonds and moves are net changes, since a like atom can drop into the hole. Only these products were tried.", "from_this_surface": [{"leaves_as": "AlF₃(g)", "its_unpaired_electrons_in_r²SCAN+rVV10": 0, "energy_eV": {"r²SCAN+rVV10": 8.59, "RPBE": 6.67, "rev-vdW-DF2": 7.95, "HSE06": 7.69}, "methods_on_the_sign": "they agree", "bonds_cut": {"Al–F": 2, "Al–N": 3}, "its_ligands": "It had 1 of its 3 ligands, and took 2 from other atoms.", "atoms_tried": 4, "largest_move_of_the_rest_Å": 0.42}]}, "the_modified_layer": {"about": "All in r²SCAN+rVV10, as means over each group. For the surface's own atoms, two numbers are the values before and after the modification. Bonds are judged by distance. A back bond joins two of the starting surface's atoms, other than H and terminal groups, and counts as broken once it's 25% longer or another atom has gone into it. ICOHP (more negative for a stronger covalent bond, and not a bond energy) and the bond order ICOBI come from our DFT code's own, still provisional projection, and compare only between bonds of the same elements. Bader's charges are left out where their basins are in doubt. Löwdin's depend on the projection, and show only trends.", "added_atoms": [{"atoms": "6 F, bonded to 1 Al", "height_over_those_Å": 1.69, "Bader_charge_e": -0.9, "Löwdin_charge_e": -0.55, "F–Al": {"length_Å": 1.694, "ICOHP_eV": -7.28, "ICOBI": 0.56}}], "lowest_and_highest_added_atom_over_the_starting_top_Å": [-0.77, -0.77], "mean_distance_to_the_nearest_like_added_atom_Å": {"F": 3.09}, "the_surface's_atoms": [{"atoms": "6 Al, bonded to 1 F of the added atoms", "rise_Å": -0.04, "Bader_charge_e": [2.5, 2.53], "change_of_Löwdin_charge_e": 0.11, "back_bonds_an_atom": {"before": 3.0, "kept": 3.0}, "kept_back_bonds": {"to": "N", "length_Å": [1.898, 1.887], "ICOHP_eV": [-5.56, -5.65], "ICOBI": [0.602, 0.603]}}], "broken_back_bonds_in_the_cell": 0}, "levels_eV": {"about": "The edges are the highest filled and lowest empty levels on the mesh, from the vacuum over the top face. The whole slab's are often states of its untreated back, so the upper half's take only levels with a third or more of their weight above about the starting slab's middle, and can jump by 1 eV or more as a level crosses that share. They are a thin slab's, which may be surface states, and aren't the bulk's ionisation energy or electron affinity.", "edges": {"r²SCAN+rVV10": {"before": {"whole_slab": [-5.17, -2.33], "upper_half": [-5.17, -0.79]}, "after": {"whole_slab": [-5.73, -3.27], "upper_half": [-5.73, -1.49]}}, "HSE06": {"before": {"whole_slab": [-5.81, -2.39], "upper_half": [-5.81, -0.76]}, "after": {"whole_slab": [-6.42, -3.4], "upper_half": [-6.42, "none near the gap"]}}}, "rise_of_the_vacuum_level_over_the_held_atoms'_potential": {"r²SCAN+rVV10": 0.94, "RPBE": 0.91, "rev-vdW-DF2": 0.9, "HSE06": 1.01}}, "other_structures": {"others_that_r²SCAN+rVV10_relaxed_to_within_0.01_to_0.2_eV_a_cell": 4, "some_with_other_sites_or_bonds (which needn't be the next lowest)": [{"r²SCAN+rVV10_energy_above_this_one_eV_a_cell": 1.73, "added_atoms": "6 F bonded to 1 Al. Broken bonds of the surface's own: 1."}]}, "structure": {"about": "Relaxed in r²SCAN+rVV10, in Cartesian Å, and without its 81 deepest atoms.", "cell": [[10.752, 0.0, 0.0], [-5.376, 9.311, 0.0], [0.0, 0.0, 31.0]], "added": ["F 4.44 4.73 12.74", "F -0.93 7.84 12.74", "F -0.93 1.63 12.74", "F 1.82 3.10 12.74", "F 1.82 9.31 12.74", "F -3.55 6.21 12.74"], "others": ["H -3.11 8.72 13.47", "H 2.26 5.62 13.47", "H 7.64 2.51 13.47", "H 1.48 7.08 13.41", "H 6.86 3.97 13.41", "H 1.48 0.87 13.41", "H -0.76 3.79 13.35", "H 4.62 6.89 13.35", "H 4.62 0.68 13.35", "H 3.75 8.31 13.34", "H 3.75 2.10 13.34", "H -1.63 5.20 13.34", "H 5.43 2.16 13.16", "H 0.05 5.26 13.16", "H 5.43 8.37 13.16", "N 4.55 7.82 12.94", "N -0.82 4.72 12.94", "N 4.55 1.62 12.94", "N 1.64 6.20 12.93", "N 7.01 3.10 12.93", "N -3.74 9.30 12.93", "Al 1.78 0.01 11.11", "Al 1.78 6.21 11.11", "Al 7.16 3.11 11.11", "Al 4.48 4.67 11.05", "Al -0.90 1.56 11.05", "Al -0.90 7.77 11.05", "Al 1.79 3.10 11.04", "Al 1.79 9.31 11.04", "Al 7.17 6.21 11.04", "Al -0.90 4.65 11.01", "Al 4.48 1.55 11.01", "Al 4.48 7.76 11.01", "N 6.27 4.66 10.45", "N 0.89 1.55 10.45", "N 0.89 7.76 10.45", "N 3.59 3.11 10.45", "N 8.96 0.00 10.45", "N -1.79 6.21 10.45", "N 8.95 3.11 10.45", "N 3.58 0.00 10.45", "N 3.58 6.21 10.45", "N 0.90 4.65 10.45", "N 6.28 1.55 10.45", "N -4.48 7.76 10.45"]}, "run_times": ["r²SCAN+rVV10 relaxation of the starting surface in our DFT code, with other functionals' single points (144 atoms): 1,039 s on 16 vCPUs (Intel Xeon).", "r²SCAN+rVV10 relaxations of a gas in our DFT code, with other functionals' single points, 6 runs (2 to 4 atoms): 29 to 1,851 s each on 8 vCPUs (AMD EPYC).", "r²SCAN+rVV10 relaxations with the treatment undone, in our DFT code (144 atoms): 691 s on 16 vCPUs (Intel Xeon).", "HSE06 single points in our DFT code, from r²SCAN+rVV10's states, 2 runs (132 to 144 atoms): 499 to 602 s each on 32 vCPUs (Intel Xeon).", "basin hopping on the learned potentials PET-MAD-XS and PET-MAD-S (1.6), 2 runs (132 atoms): 3,916 to 4,180 s each on 16 vCPUs (AMD EPYC).", "r²SCAN+rVV10 relaxations of a coverage's candidates in our DFT code, with other functionals' single points (132 atoms): 2,701 s on 16 vCPUs (AMD EPYC 9755).", "relaxations with a learned potential, and not DFT, 4 runs (132 atoms): 1 to 2 s each on one shared H100.", "r²SCAN+rVV10 relaxations of the surfaces that products leave behind, in our DFT code, with other functionals' single points (128 atoms): 512 s on 16 vCPUs (AMD EPYC)."]}